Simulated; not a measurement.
{"property": "capture of carriers at a defect's level", "host": "bixbyite In₂O₃", "formula": "In2O3", "space_group": "Ia-3", "defect": "Ga on a site of In next to Mg on a site of In", "symbol": "Ga_In–Mg_In", "level": "(0/-1)", "lies_on": "site 1 of In's 2 kinds (6 O at a mean 2.18 Å in the crystal) and site 2 of In's 2 kinds (6 O at a mean 2.19 Å in the crystal)", "method": "Every value is calculated by DFT, and not measured, in our plane-wave PAW DFT code. Each is under its method's name: the screened hybrid HSE06; DD-r²SCAN, which is r²SCAN with a share of 1/ε∞ = 0.232 of unscreened exact exchange; the middle-range hybrid HISS; or plain r²SCAN, whose gap is too narrow. The cell has 160 sites, on r²SCAN's lattice, with one mean-value k-point and smooth cutoffs centred on 510 eV (HSE06 and HISS) and 540 eV (DD-r²SCAN and r²SCAN). Each charge's start came from a search of many sites, shapes and spins in r²SCAN and HSE06, on an earlier build. HSE06 relaxed those starts. To find two states that a downhill path joins, one charge's structure is then given the other charge and relaxed. Each method relaxed both states at those spins, and followed each along the line through the minima, with closed shells kept unpolarised. Lower electronic states were searched for at both minima's structures, and not at the other points. The points take a looser SCF tolerance than the default, which moved a test's energy by under 0.2 meV. Where the carrier leaves its orbital on the defect, the difference of the two curves is extended as a straight line. Levels have Kumagai and Oba's correction (Phys. Rev. B 89, 195205), and count from that method's own band edges. The ions beyond the cell are added, as a second vibration that a point charge displaces, to the relaxation energies, Huang–Rhys factors, light, barriers and cross-sections. Cross-sections follow Alkauskas, Yan and Van de Walle (Phys. Rev. B 90, 075202), on each method's anharmonic curves. All take HSE06's electron–phonon coupling with the bands within 26 meV of the edge, uncorrected for the cell's charge, and a point charge's Sommerfeld factor at HSE06's harmonic mean mass. That analysis is by our own code. There is no spin–orbit coupling, dispersion term, vibrational entropy or narrowing of the gap by vibrations.", "lab_check": {"result": "This kind missed most of the marks that were set before it was compared with measurements. Only its levels passed. The figures are HSE06's, mostly for Si, Ge and GaN, and no gate oxide or silicon nitride was checked.", "levels": "Passed in HSE06 and DD-r²SCAN, and missed in the other two. 55 of 57 were found, and missed by 0.13 eV on average (10% of the gap), and by up to 0.67. DD-r²SCAN's missed by 0.13, HISS's by 0.18 and r²SCAN's by 0.28. Differences within a host missed by 0.14 eV, which is 90% of their mean size, though those over 0.2 eV had the right sign in 93% of pairs. The only three in oxides (Ga₂O₃ and ZnO) were all about 0.4 eV too shallow (34 to 71% of their depth). HSE06's gaps of GaN and AlN are 8% too narrow, and the other hybrids' 5 to 16% too wide. Oxides' gaps may be further off.", "relaxation_energies": "Missed. 20 were too large by 0.17 eV on average (53% of the measured mean), as an offset and not a factor, and the other hybrids' were larger still. In GaN about 0.07 eV of that comes from how the measured ones are defined. Changes within a host were good to 28%, and those over 0.1 eV had the right sign in 96% of pairs. Ten phonon energies were 37% too low, largely as they leave out the ions beyond the cell.", "light": "Missed. All 16 energies were too low, by 0.45 eV on average (17%; DD-r²SCAN's missed by 12% and HISS's by 11%) and by up to 1.3 in ZnO, though changes over 0.2 eV within a host all had the right sign. Ten widths in GaN were within 11% on average, but their order was unreliable.", "cross_sections": "Missed badly. 30 of 44 got a value. The 16 that release under three times their relaxation energy were off by a median factor of 10, and by up to 10⁵. The other 14 were off by a median factor of about 6,000, and by up to 10¹⁰ or more, nearly all too low, as were all 7 at attractive centres.", "barriers": "Missed. The cross-sections' own had a value for only 11, which missed by 0.02 eV on average, or as much as their size. Of the 16 classical barriers on the curves, 8 were under 0.1 eV, and the rest were 0.12 to 2.3 eV. So a high barrier or a small cross-section here doesn't show that the real capture is slow."}, "known_error": "A random sample, of 69 levels of 25 defects, was repeated in HSE06 in a cell about twice as large, at one k-point. In gaps over 2 eV the levels moved by 0.3% of the gap on average, the relaxation energies by 1.5% of their mean and the barriers by 5% of theirs. In narrower gaps those were 1.3%, 7% and 27%, the last mostly in a few cases. Cross-sections typically moved under twofold, but at worst by over 10⁵ (in Ge). By the later, fuller set of those repeats, about one in nine distances between the minima, and one in seven Huang–Rhys factors, moved by 10% or more. Searching 26 crossings in all coordinates changed their barriers by about 20% of their mean, and lowered 5 by over 0.1 eV. In a small cell, VASP's HSE06 repeated 172 sums of the two relaxation energies to 0.3% of their mean in the wider gaps, and to 0.5% in the narrower. In one more it ended in another electronic state, and was 55% higher. A barrier that rests on an extended curve is rough. Searching 61 defects again, with three times the random moves, found a lower state at 7 of their 183 stable charges (4%).", "definitions": "Q is the mass-weighted distance along the straight line from the higher charge's minimum (x = 0) to the lower's (x = 1). A charge's relaxation energy is its energy at the other's structure above its own minimum. Its phonon energy is from the cell's curvature along Q about that minimum, and its Huang–Rhys factor counts the phonons in its relaxation. A barrier on the curves is the least classical energy at which the two states meet, with the carrier at its band's edge. Tunnelling or a crossing off the line can make a real activation energy far lower, and a repulsive centre's field adds to it. Marcus's is (released − λ)²/4λ, for the mean relaxation energy λ, where the two are within twofold. A capture is inverted if it releases more than the final charge's relaxation energy. Light's energies are vertical ones, between the level and that band's edge. They're given where they lie in the gap and both charges keep the carrier on the defect, and don't show that it glows. A width is at half height, for a Gaussian. It takes one vibration along the line for all those in the cell, and so is narrower than they would give wherever soft and stiff ones both take part. A cross-section is for direct capture by many phonons alone, into one final structure, and is the coefficient over √(3kT/m), with the density-of-states mass. It leaves out capture through excited or hydrogen-like states, other vibrations, Auger capture and light, so a real one can be far larger. The carrier is taken to be in its band, though many oxides trap holes by themselves. A host's atom between the sites, with an empty site beside it, has sometimes just swung aside by about 1 Å, with its bonds whole. A small v is a vacancy.", "notes_with_values_in_HSE06_unless_they_name_another_method": ["In this host HSE06 traps a hole with no defect, about 0.12 eV from its band's edge. So a defect binds one only by as much as its level is deeper than that.", "Some of these results are doubtful; see the notes after them."], "band_gap_eV": {"HSE06": 2.6, "DD-r²SCAN": 3.52, "HISS": 3.55, "r²SCAN": 1.67}, "level_above_valence_band_eV": {"HSE06": 0.89, "DD-r²SCAN": 1.43, "HISS": 1.38, "r²SCAN": 0.33}, "distance_between_the_minima_u½Å": {"HSE06": 2.82, "DD-r²SCAN": 3.01, "HISS": 3.16, "r²SCAN": 2.06}, "longest_move_of_an_atom_Å": {"HSE06": 0.25, "DD-r²SCAN": 0.26, "HISS": 0.27, "r²SCAN": 0.15}, "part_of_each_relaxation_energy_from_ions_beyond_the_cell_eV": 0.22, "states": [{"charge": 0, "net_spin_μB": 1, "structure_in_HSE06": "One Ga lies on a 6-fold site of In, with 6 O at 2.00 to 2.14 Å. One Mg lies on a 6-fold site of In, with 6 O at 2.09 to 2.19 Å. Those two atoms are 3.98 Å apart.", "relaxation_is_a_rough_one_from_an_extended_curve_in": "HSE06 and r²SCAN", "relaxation_energy_eV": {"HSE06": 0.88, "DD-r²SCAN": 1.02, "HISS": 1.23, "r²SCAN": 0.49}, "phonon_energy_meV": {"HSE06": 29, "DD-r²SCAN": 30, "HISS": 30, "r²SCAN": 23}, "Huang_Rhys_factor": {"HSE06": 26.0, "DD-r²SCAN": 30.0, "HISS": 36.0, "r²SCAN": 15.0}}, {"charge": -1, "net_spin_μB": 0, "structure_in_HSE06": "One Ga lies on a 6-fold site of In, with 6 O at 2.00 to 2.10 Å. One Mg lies on a 6-fold site of In, with 6 O at 2.09 to 2.24 Å. Those two atoms are 3.76 Å apart.", "relaxation_energy_eV": {"HSE06": 1.34, "DD-r²SCAN": 1.47, "HISS": 1.59, "r²SCAN": 0.88}, "phonon_energy_meV": {"HSE06": 38, "DD-r²SCAN": 38, "HISS": 38, "r²SCAN": 37}, "Huang_Rhys_factor": {"HSE06": 33.0, "DD-r²SCAN": 36.0, "HISS": 39.0, "r²SCAN": 21.0}}], "electron_capture": {"reaction": "Ga_In–Mg_In(0) + e⁻ → Ga_In–Mg_In(-1)", "centre": "neutral", "energy_released_eV": {"HSE06": 1.72, "DD-r²SCAN": 2.09, "HISS": 2.16, "r²SCAN": 1.34}, "barrier_on_the_curves_eV": {"HSE06": 0.02, "DD-r²SCAN": 0.06, "HISS": 0.05, "r²SCAN": 0.03}, "Marcus's_barrier_eV": {"HSE06": 0.08, "DD-r²SCAN": 0.14, "HISS": 0.1, "r²SCAN": 0.16}, "emitted_light_eV": {"HSE06": 0.38, "DD-r²SCAN": 0.62, "HISS": 0.57, "r²SCAN": 0.46}, "absorbed_light_that_frees_the_carrier_eV": {"DD-r²SCAN": 3.11, "HISS": 3.39}, "doubts_on_the_cross_section": "In HSE06 and HISS the curves cross close to the minimum at which the coupling was taken, where a coupling that is linear in the move vanishes, so the cross-section may be off tenfold or more, mostly by being too small.", "direct_multiphonon_cross_section_at_300_K_cm²": {"HSE06": 3.5e-16, "DD-r²SCAN": 2.3e-16, "HISS": 2.7e-16, "r²SCAN": 3.6e-16}, "its_range_among_the_hybrids_in_decades": 0.2, "in_HSE06": {"coupling_eV_per_u½Å": 0.061, "coupling_taken_at": "Ga_In–Mg_In(0)", "Sommerfeld_factor_at_300_K": 1.0, "coefficient_at_300_K_cm³_per_s": 8.7e-09, "cross_section_cm²": {"150 K": 3.5e-16, "450 K": 3.3e-16}, "its_activation_energy_near_300_K_eV": 0.0}}, "hole_capture": {"reaction": "Ga_In–Mg_In(-1) + h⁺ → Ga_In–Mg_In(0)", "centre": "attractive", "energy_released_eV": {"HSE06": 0.89, "DD-r²SCAN": 1.43, "HISS": 1.38, "r²SCAN": 0.33}, "barrier_rests_on_an_extended_curve_in": "HSE06, DD-r²SCAN, HISS and r²SCAN", "barrier_on_the_curves_eV": {"HSE06": 0.0, "DD-r²SCAN": 0.03, "HISS": 0.0, "r²SCAN": 0.01}, "Marcus's_barrier_eV": {"HSE06": 0.01, "DD-r²SCAN": 0.01, "HISS": 0.0, "r²SCAN": 0.05}, "emitted_light_eV": {"DD-r²SCAN": 0.41, "HISS": 0.16}, "absorbed_light_that_frees_the_carrier_eV": {"HSE06": 2.23, "DD-r²SCAN": 2.9, "HISS": 2.98, "r²SCAN": 1.21}, "doubts_on_the_cross_section": "A value over 8.5e-15 cm² passes what s-wave scattering allows at 300 K, so it only shows that the capture is very fast.", "direct_multiphonon_cross_section_at_300_K_cm²": {"HSE06": 2.5e-13, "DD-r²SCAN": 1.1e-13, "HISS": 2.4e-13, "r²SCAN": 8.8e-14}, "its_range_among_the_hybrids_in_decades": 0.4, "in_HSE06": {"coupling_eV_per_u½Å": 0.011, "coupling_taken_at": "Ga_In–Mg_In(0)", "Sommerfeld_factor_at_300_K": 33.0, "coefficient_at_300_K_cm³_per_s": 1.3e-06, "cross_section_cm²": {"150 K": 5.6e-13, "450 K": 1.5e-13}, "its_activation_energy_near_300_K_eV": -0.03}}, "agreement_between_methods": {"the_level_lies": {"in the gap's lower half": "HSE06, DD-r²SCAN, HISS and r²SCAN"}, "the_lower_barrier_on_the_curves_is": {"neither, within 0.05 eV or both too high": "HSE06, DD-r²SCAN, HISS and r²SCAN"}, "the_electron's_capture_is": {"inverted": "HSE06, DD-r²SCAN, HISS and r²SCAN"}, "the_hole's_capture_is": {"inverted": "HSE06, DD-r²SCAN and HISS", "not inverted": "r²SCAN"}, "range_of_λ_among_the_hybrids_as_percent_of_its_mean": 24}, "atoms_in_HSE06": {"orbital_that_takes_the_carrier": "By Löwdin's projections at x = 0.5 and one k-point, which can make like atoms differ, it has 57% on O8 (mostly p), 13% on O6 (mostly p) and 7% on O3 (mostly p), and 2% on the half of the atoms that is furthest from the defect.", "bonds_and_near_distances_that_change_most_Å_from_0_to_-1": ["In2–O8 2.561 → 2.199", "O8–Ga1 2.140 → 2.003", "In1–O8 2.325 → 2.199", "O7–Mg1 2.127 → 2.236", "In3–O3 2.254 → 2.148", "O1–Ga1 1.998 → 2.101"], "columns": "atom | place at x = 0, in Å from the defect's middle | move to x = 1, in Å | moments at x = 0 and 1, in μB | Bader charges likewise", "nearest_atoms": ["Ga1 | 1.52 0.00 1.29 | -0.10 0.06 -0.05 | 0.00 0.00 | 2.01 2.00", "Mg1 | -1.52 0.00 -1.29 | 0.11 0.03 0.04 | 0.00 0.00 | 1.76 1.76", "O1 | 2.76 -0.82 2.62 | -0.01 0.01 -0.01 | 0.00 0.00 | -1.32 -1.32", "O2 | 2.35 -1.29 -0.01 | -0.03 0.01 -0.02 | 0.00 0.00 | -1.32 -1.32", "O3 | 0.55 1.38 2.42 | 0.03 0.01 0.15 | 0.05 0.00 | -1.30 -1.32", "O4 | 0.14 -1.25 2.14 | -0.02 0.01 0.01 | 0.00 0.00 | -1.31 -1.32", "O5 | 2.78 1.34 0.39 | 0.02 0.00 0.00 | 0.00 0.00 | -1.32 -1.32", "O6 | 0.10 -0.84 -2.30 | -0.02 -0.06 -0.08 | 0.13 0.00 | -1.31 -1.37", "O7 | -2.66 -1.36 -2.46 | 0.00 0.00 0.00 | 0.00 0.00 | -1.37 -1.36", "O8 | 0.22 0.74 -0.25 | -0.06 0.16 0.18 | 0.73 0.00 | -0.91 -1.38", "O9 | -2.55 1.45 -0.07 | -0.07 0.00 -0.01 | 0.02 0.00 | -1.35 -1.37", "O10 | -2.22 -1.30 0.30 | 0.01 0.00 -0.01 | 0.00 0.00 | -1.36 -1.36", "O11 | -2.21 1.39 -2.83 | 0.02 0.01 0.00 | 0.00 0.00 | -1.36 -1.36", "In1 | 1.48 2.58 -0.92 | -0.07 -0.06 0.04 | 0.00 0.00 | 1.97 1.96", "In2 | -1.14 2.25 1.31 | 0.08 -0.08 -0.06 | 0.01 0.00 | 1.94 1.96", "In3 | 1.46 2.57 4.11 | 0.01 0.00 0.02 | 0.00 0.00 | 1.97 1.97"]}, "curves_in_HSE06": {"columns": "x | Q in u½Å | the cell's energy in eV above its own minimum, of Ga_In–Mg_In(0) | of Ga_In–Mg_In(-1). Brackets mark a point that the curve leaves out, as one charge's electrons are changing their state there or before it, and a dash one that wasn't obtained.", "points": ["-1.73 | -4.89 | 2.612 | –", "-1.28 | -3.62 | 1.407 | (4.778)", "-0.85 | -2.40 | 0.607 | 3.441", "-0.43 | -1.22 | 0.153 | 2.171", "0.00 | 0.00 | 0.000 | 1.120", "0.25 | 0.71 | 0.047 | 0.654", "0.50 | 1.41 | 0.181 | 0.303", "0.75 | 2.12 | 0.373 | 0.079", "1.00 | 2.82 | (0.562) | 0.000", "1.34 | 3.77 | (0.760) | 0.164", "1.63 | 4.60 | – | 0.632", "1.91 | 5.39 | – | 1.440", "2.18 | 6.15 | – | 2.652"]}, "host_crystal": {"primitive_cell_Å": ["5.0785 5.0785 5.0785", "5.0785 -5.0785 -5.0785", "-5.0785 5.0785 -5.0785"], "supercell_matrix": [[-1, 1, 0], [-1, -1, -2], [-1, -2, -1]], "nearest_image_Å": 14.4, "means_over_directions_in_r²SCAN": {"optical_permittivity": 4.31, "static_permittivity": 10.5, "mean_longitudinal_optical_phonon_meV": 70}, "masses_of_one_band_and_valley_in_HSE06": {"electron": {"density_of_states": 0.22, "harmonic_mean": 0.22}, "hole": {"density_of_states": 5.0, "harmonic_mean": 4.4}}}, "notes_on_the_results": {"notes_with_values_in_HSE06_unless_they_name_another_method": ["This Ga_In–Mg_In(0) lies 0.09 eV above the lowest that was found at that charge, and so is metastable. The level between the two charges' lowest states is at 0.95 eV from the valence band's edge.", "The search for starts, in HSE06 or r²SCAN, met a state well under its own lowest Ga_In–Mg_In(0), at this charge or another, in which the host had rearranged further or another defect had formed. That state wasn't taken as a start.", "In the search for starts this pair at -1 lay above its separated parts at every Fermi level, so there it isn't bound, and would last only while they can't move.", "In DD-r²SCAN and HISS the carrier changes its orbital on the defect between the minima. The curves keep to one orbital, so barriers beyond that change are less sure."]}, "run_times": ["HSE06 relaxation and search for lower electronic states in our DFT code, 3 runs (160 atoms): 22 to 38 s each on one H100.", "HSE06 in our DFT code: both charges' relaxations, the points of both curves, and the searches for lower electronic states (160 atoms): 230 s on one H100.", "HSE06 relaxation of the perfect supercell, and band edges in the primitive cell, in our DFT code (160 atoms): 18 s on one H200.", "HSE06 electron–phonon couplings with the band edges in our DFT code (160 atoms): 267 s on one H100.", "DD-r²SCAN in our DFT code: both charges' relaxations, the points of both curves, and the searches for lower electronic states (160 atoms): 316 s on one H100.", "DD-r²SCAN relaxation of the perfect supercell, and band edges in the primitive cell, in our DFT code (160 atoms): 17 s on one H100.", "HISS in our DFT code: both charges' relaxations, the points of both curves, and the searches for lower electronic states (160 atoms): 382 s on one H100.", "HISS relaxation of the perfect supercell, and band edges in the primitive cell, in our DFT code (160 atoms): 38 s on one H200.", "r²SCAN in our DFT code: both charges' relaxations, the points of both curves, and the searches for lower electronic states (160 atoms): 1,106 s on 32 vCPUs (AMD EPYC 9755).", "r²SCAN relaxation of the perfect supercell, and band edges in the primitive cell, in our DFT code (160 atoms): 28 s on 32 vCPUs (AMD EPYC)."]}